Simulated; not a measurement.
{"formula": "SrLaTe2", "space_group": "R-3m", "property": "electric field gradients and quadrupole couplings", "method": {"name": "r²SCAN+rVV10", "program": "dft", "known_error": "In our tests on 74 crystals, 83 quadrupole couplings of various elements lay typically 10% from the measured ones, and within 25% four times in five, though small ones can be far off."}, "notes": ["The gradients are for atoms at rest. Vzz is the tensor's principal value of largest size. A coupling is the size of eQVzz/h, for the isotope's tabulated quadrupole moment Q (Stone, IAEA, INDC(NDS)-0833, 2021).", "Spin–orbit coupling is left out, which can move the gradients at and beside Te. In our tests it moved some heavy elements' by next to nothing, and Bi's in Bi₂Se₃ by over half."], "caution": "Some of these results are doubtful; see the notes after them.", "values": {"sites": {"Sr": {"Vzz_1e21_V_per_m2": -0.31, "asymmetry": 0.0, "isotope": "87Sr", "quadrupole_coupling_size_MHz": 2.29, "highest_NQR_line_MHz": 0.382}, "La": {"Vzz_1e21_V_per_m2": -0.36, "asymmetry": 0.0, "Vzz_axis": "along c", "isotope": "139La", "quadrupole_coupling_size_MHz": 1.81, "highest_NQR_line_MHz": 0.389}, "Te": {"Vzz_1e21_V_per_m2": 0.33, "asymmetry": 0.0}}}, "structure": {"cell": {"a": 4.593, "c": 22.996}, "sites": [["Sr", "3a", 0, 0, 0], ["La", "3b", 0, 0, 0.5], ["Te", "6c", 0, 0, 0.2489]], "relaxed_in": "r²SCAN+rVV10", "starting_structure": "a calculated one from the Alexandria database"}, "ground_state": {"method": "r²SCAN+rVV10", "program": "dft", "energy_above_hull_meV_per_atom": 41, "magnetic_order": "none"}, "notes_on_the_results": {"notes": ["At Sr and Te, a coarser mesh of k-points may change the gradient by up to a quarter, or by 0.04 × 10²¹ V/m² where it is small.", "The remaining notes are on the crystal's structure and ground state.", "Another structure of this formula, one from Alexandria in space group P-3m1, lies 29 meV per atom below the crystal."]}, "run_times": {"this_property": ["r²SCAN+rVV10 single point with electric field gradients, 2 runs (4 atoms): 18 s (2,916 k-points) and 40 s (6,912 k-points) on 16 vCPUs (Intel Xeon)."]}}